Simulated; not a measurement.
{"formula": "Sc6AgTe2", "space_group": "P-62m", "property": "a calculation that gave no result", "of": {"calculation": "magnetocrystalline anisotropy", "settings": {"functional": "r2SCAN", "self-consistent": false}}, "method": {"name": "magnetocrystalline anisotropy, for the crystal as relaxed in r²SCAN", "program": "dft"}, "caution": "The crystal's structure or ground state is in some doubt; see the notes after the results.", "structure": {"cell": {"a": 7.854, "c": 3.817}, "sites": [["Sc", "3f", 0.3972, 0, 0], ["Sc", "3g", 0.7454, 0, 0.5], ["Ag", "1a", 0, 0, 0], ["Te", "2d", "1/3", "2/3", 0.5]], "relaxed_in": "r²SCAN", "starting_structure": "a calculated one from the Open Quantum Materials Database"}, "ground_state": {"method": "r²SCAN", "program": "dft", "energy_above_hull_meV_per_atom": 20, "magnetic_order": "ferromagnetic", "kind_of_order_is_decided_in_this_method": false}, "notes_on_the_results": {"notes": ["The anisotropy is not settled, since the spins' response to spin–orbit coupling could not be solved.", "The remaining notes are on the crystal's structure and ground state.", "Another structure of this formula, a measured one (COD 4331402) in space group Pnma, lies 14 meV per atom below the crystal.", "The magnetic order is undecided, since the lowest states are too close to rank with confidence. DFT often gives a metal weak moments that the real one lacks, so this one's may not be real."]}, "run_times": {"this_calculation": ["r²SCAN single point with force-theorem magnetic anisotropy, stopped by an error (9 atoms, 250 k-points, spin-polarised): 93 s on 16 vCPUs (Intel Xeon)."]}}